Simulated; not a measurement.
{"formula": "Ca2CuZn", "space_group": "P4/mmm", "property": "relaxed structure and formation energy", "method": {"name": "r²SCAN", "program": "dft", "known_error": "On alloys and other crystals with few anions or none in our tests, it missed measured formation enthalpies by 0.05 eV per atom and volumes by 1.5% on average. Its competing phases and elements may have used any of our builds. Put on one zero, their energies agreed within 0.13 meV per atom in nine of ten, but about one magnetic run in fifty ended in another state."}, "notes": ["A learned potential took the relaxation's first steps, and DFT finished it. No distortion of lower symmetry was looked for, except any that an order of spins or orbitals brings, so the crystal may be unstable against one.", "The hull is built from a list of measured and predicted phases of these elements, in the same method. Most of those were relaxed by a learned potential and then loosely by DFT, which in a few left the potential's cell as it was.", "In our tests the cohesive energies of 22 transition metals missed by 0.4 eV per atom on average, and a compound carries its elements' errors in proportion.", "The states at the Fermi level are averaged over about 0.1 eV.", "The formation energy is relative to fcc Ca, fcc Cu and hcp Zn."], "values": {"formation_energy_eV_per_atom": -0.092, "energy_above_hull_meV_per_atom": 88, "cohesive_energy_eV_per_atom": 2.48, "band_gap_eV": 0.0, "states_at_fermi_level_per_eV_per_atom": 0.72, "unenhanced_sommerfeld_coefficient_mJ_per_K2_per_mol_of_atoms": 1.69, "density_g_per_cm3": 3.74, "volume_Å3_per_atom": 23.2, "magnetic_order": "none", "dimensions_of_bonding": 3, "is_polar": false, "nearest_neighbours_Å": {"Ca–Cu": 3.11, "Ca–Zn": 3.11}, "neighbours": {"Ca": "4 Cu at 3.11 Å, 4 Zn at 3.11 Å and 6 Ca at 3.59 Å", "Cu": "8 Ca at 3.11 Å [cube]", "Zn": "8 Ca at 3.11 Å [cube]"}, "shortest_distances_of_other_pairs_Å": {"Cu–Cu": 3.59, "Zn–Zn": 3.59, "Cu–Zn": 3.59}, "lowest_mixture_of_other_formulas": [{"formula": "Ca3Cu2Zn2", "space_group": "Pbcm", "share_of_atoms": 0.583, "formation_energy_eV_per_atom": -0.201, "structure_is_by_analogy": true}, {"formula": "Ca2Cu", "space_group": "Pnma", "share_of_atoms": 0.25, "formation_energy_eV_per_atom": -0.084, "structure_is_from": "the Materials Project"}, {"formula": "CaZn", "space_group": "Pnma", "share_of_atoms": 0.167, "formation_energy_eV_per_atom": -0.252, "structure_is_by_analogy": true}], "energy_above_that_mixture_meV_per_atom": 88}, "structure": {"cell": {"a": 5.084, "c": 3.59}, "sites": [["Ca", "2e", 0, 0.5, 0.5], ["Cu", "1a", 0, 0, 0], ["Zn", "1c", 0.5, 0.5, 0]], "relaxed_in": "r²SCAN", "before_relaxation": {"source": "a calculated one from the Alexandria database", "space_group": "Cmmm", "cell": {"a": 7.244, "b": 7.32, "c": 3.585}, "sites": [["Ca", "4e", 0.25, 0.25, 0], ["Cu", "2c", 0.5, 0, 0.5], ["Zn", "2d", 0, 0, 0.5]]}}, "notes_on_the_results": {"notes": ["The crystal's relaxation began in space group Cmmm with 4 atoms in the primitive cell, and ended within 0.03 Å of the higher symmetry of space group P4/mmm.", "Another structure of this formula, one from OQMD in space group Amm2, lies 83 meV per atom below the crystal. That structure has a formation energy of −0.175 eV per atom and 25.0 Å³ per atom, and is listed with 4 atoms in its primitive cell. On its own mesh of k-points, that structure's gap is zero in r²SCAN.", "No lower state came from starting with parallel spins."]}, "run_times": {"relaxation_and_ground_state": ["The learned potential PET-MAD, first guess at the structure, which DFT may not use (4 atoms): 12 s on 4 vCPUs (AMD EPYC).", "r²SCAN single point, 4 runs (4 atoms): from 3 s (350 k-points, light settings) to 6 s (350 k-points, spin-polarised, light settings) on 4 vCPUs (AMD EPYC), summing to 19 s.", "r²SCAN relaxation (4 atoms, 448 k-points, 5 steps): 14 s on 4 vCPUs (AMD EPYC).", "r²SCAN relaxation (4 atoms, 2,304 k-points, 4 steps): 7 s on 16 vCPUs (AMD EPYC).", "r²SCAN single point with band energies (4 atoms, 448 k-points, bands at 228 k-points): 5 s on 4 vCPUs (AMD EPYC).", "Together these used 5.2 vCPU-minutes."]}}